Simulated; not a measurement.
{"formula": "YTe2", "space_group": "P4/nmm", "property": "Raman spectrum", "method": {"name": "harmonic modes at Γ, from force constants by displacements in r²SCAN+rVV10", "program": "The DFT code, with our own scripts for the modes and their symmetries", "known_error": "In our tests on 8 metals, half of 23 measured Raman lines were met within 2.1%, but three were 13 to 15% off."}, "notes": ["Only a few kinds of bond are examined in naming a mode's motion, so it may also stretch others.", "The lines' areas aren't calculated.", "The k-points can move a metal's low modes far: in our tests a denser mesh raised one by half in one metal, and made a large imaginary one real in another.", "The values leave out spin–orbit coupling.", "The remaining notes are on the crystal's structure and ground state.", "A real form can lie above another if it is made at high pressure or temperature. DFT can also misrank two forms, as r²SCAN puts rutile above anatase, and hcp Co above bcc."], "caution": "Some of these results are doubtful; see the notes after them.", "values": {"lines_allowed_by_symmetry": 6, "strongest_line_cm-1": null, "strongest_line_percent_of_area": null, "strongest_line_efficiency_1e-9_per_cm_per_sr": null, "total_efficiency_1e-9_per_cm_per_sr": null, "lines": [{"frequency_cm-1": 71, "symmetry": "Eg", "kinetic_energy_and_motion": "Y 58%, Te 42%"}, {"frequency_cm-1": 115, "symmetry": "B1g", "kinetic_energy_and_motion": "Te 100%"}, {"frequency_cm-1": 117, "symmetry": "Eg", "kinetic_energy_and_motion": "Te 61%, Y 39%; stretches Y–Te"}, {"frequency_cm-1": 120, "symmetry": "A1g", "kinetic_energy_and_motion": "Te 98%"}, {"frequency_cm-1": 159, "symmetry": "A1g", "kinetic_energy_and_motion": "Y 98%; stretches Y–Te"}, {"frequency_cm-1": 172, "symmetry": "Eg", "kinetic_energy_and_motion": "Te 98%"}], "optical_modes_by_where_symmetry_allows_them": {"Raman": "2A1g + B1g + 3Eg", "infrared": "2A2u + 2Eu"}}, "structure": {"origin_choice": 2, "cell": {"a": 4.429, "c": 8.847}, "sites": [["Y", "2c", 0.25, 0.25, 0.271], ["Te", "2a", 0.75, 0.25, 0], ["Te", "2c", 0.25, 0.25, 0.6286]], "relaxed_in": "r²SCAN+rVV10", "starting_structure": "a calculated one from the Materials Project"}, "ground_state": {"method": "r²SCAN+rVV10", "program": "dft", "energy_above_hull_meV_per_atom": 40, "magnetic_order": "none"}, "notes_on_the_results": {"notes": ["In r²SCAN+rVV10 the crystal has no gap, so any laser would be in resonance.", "A separate calculation of its harmonic spectrum, by frozen waves, found no imaginary mode at its own wavevectors.", "The remaining notes are on the crystal's structure and ground state.", "Another structure of this formula, one from Alexandria in space group Immm, lies 19 meV per atom below the crystal."]}, "run_times": {"this_property": ["r²SCAN+rVV10 finite-difference Γ-point phonons with their ground state (6 atoms, 512 k-points): 86 s on 16 vCPUs (AMD EPYC)."]}}